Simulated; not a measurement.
{"material": "amorphous SiO₂/largely crystalline HfO₂ with an oxide layer of 75% Ba and 25% Mg", "family": "dipole layers between amorphous silica and largely crystalline hafnia", "design": {"dopant": "Ba", "codopant": "Mg", "share": 25}, "added_cations_1e14_per_cm2": {"Ba": 5.44, "Mg": 1.81}, "method": "Learned potentials made this structure. NEP89 quenched the two films, and PET-MAD relaxed them, and then, with every mass set to 25 u, melted the middle of the stack at 5000 K, held it at 3200 K for 4.5 ps, cooled it to 1400 K in 9 ps and then to 100 K, and relaxed it. r²SCAN at 500 eV (PAW, Γ point, dipole correction) then relaxed it for up to 12 steps, towards 0.12 eV/Å. Atoms tagged 0 stayed where the potentials put them, and those tagged 2 moved as one body. The undoped stacks' and crystalline oxides' values were calculated beforehand in the DFT code, with the same PAW files. A threshold shift is the vacuum step of a blank, which is the same stack with a layer of HfO₂, less this stack's.", "check_against_measurements": "This method missed its check: for six elements, differences between mean shifts were 0.32 V off, where 0.25 was allowed and predicting no change gives 0.44. That supports a large change's direction, and not its size. The other quantities are unchecked. No measured shift was compared for Ba.", "limits": "There is no silicon channel, gate metal or fixed charge, and the layer was put at the interface by hand. The potentials have no explicit long-range electrostatics. PET-MAD's energies favour large dipoles more than r²SCAN's do, so it probably exaggerates differences between layers. The slab's free faces can set its gap. The melt's height is fixed by an assumed volume for each oxide, which the added thickness mostly repeats.", "note": "This is one small glass. Its step scatters from glass to glass by 0.6 to 1.2 V, depending on the layer, so only the mean of many is a prediction. A state's shares are as the DFT code divides it among the atoms, and another division would give other shares.", "zero_of_the_shifts": "The blank only adds HfO₂ to HfO₂, which should shift nothing, yet its vacuum step lies 0.26 ± 0.05 V from that of the stack with no layer, for an unknown cause. So the zero of these shifts is unsure by about that much, and those from the blank were mostly more negative than the measured ones.", "threshold_shift_of_all_cells_V": {"mean": -1.314, "standard_error": 0.082, "cells": 126, "mean_from_the_stack_with_no_layer": -1.048}, "r2SCAN": {"vacuum_step_hafnia_less_silica_eV": -0.993, "slab_gap_eV": 3.994, "highest_filled_state_shares": {"O": 0.95, "Si": 0.0, "Hf": 0.03, "Ba": 0.02, "Mg": 0.0}, "lowest_empty_state_shares": {"O": 0.39, "Si": 0.0, "Hf": 0.6, "Ba": 0.0, "Mg": 0.0}, "threshold_shift_V": -0.034, "largest_force_left_eV_per_angstrom": 0.055, "dopants": {"Ba": {"effective_coordination_number": 5.25, "oxygen_bond_angstrom": 2.69, "share_of_its_oxygens_on_Si": 0.45, "share_of_its_oxygens_on_Hf": 0.55}, "Mg": {"effective_coordination_number": 4.54, "oxygen_bond_angstrom": 2.033, "share_of_its_oxygens_on_Si": 0.22, "share_of_its_oxygens_on_Hf": 0.89}}, "Si_O_Si_bridges": 44, "oxygens_on_one_Si": 8, "O_O_bonds": 0}, "structure_from_the_learned_potentials": {"cell_angstrom": [10.5, 10.5, 29.0], "elements": "O Si O Si O O O O O O Si O Si O O O O Si O Si O O O Si O O Si O O O O Si Si Si O O Si O Si O O O O O O O Si Si Si O Si O Si Si O Si O O O O Si O Si Si O O O O O O Si O O Hf O O O O O O O Hf O O Hf O O Hf Hf Hf Hf O O O O O Hf O O O O O Hf O Hf Hf Hf O Hf O Hf Hf O O O Hf O Hf Hf O O O O Hf O O O O O O Hf O O Hf O O Hf O O Hf Hf O O O O O Ba Mg Ba O O O O Ba Ba Ba Ba O O Mg", "tags": "1000110001011011010110111001100111110001110011100010011110000100000001001121121222111222111222112121122121211221121121122122122221122211211222111111111111111111", "positions_angstrom": [[1.12, 3.078, 10.171], [8.499, 0.38, 6.278], [6.005, 5.307, 7.87], [9.253, 5.872, 6.813], [6.978, 2.018, 11.89], [6.959, 3.714, 9.779], [2.183, 1.842, 8.059], [8.112, 10.235, 7.721], [0.698, 2.908, 6.138], [6.206, 8.998, 9.113], [9.8, 2.844, 6.986], [9.953, 8.704, 9.913], [0.978, 1.812, 9.168], [5.594, 0.103, 7.252], [2.972, 3.617, 11.927], [9.015, 0.528, 10.921], [1.512, 9.627, 7.727], [6.506, 8.467, 10.591], [10.091, 1.973, 8.322], [9.181, 7.291, 9.669], [4.386, 4.054, 9.641], [7.318, 10.379, 5.266], [6.717, 0.979, 9.598], [4.082, 4.515, 11.164], [6.872, 9.755, 11.586], [7.854, 5.862, 5.981], [1.434, 7.113, 5.964], [8.291, 4.248, 11.978], [2.919, 8.219, 9.684], [1.994, 0.681, 5.698], [9.397, 4.352, 7.352], [9.514, 5.409, 11.952], [10.35, 10.032, 10.835], [1.333, 3.316, 11.769], [9.034, 6.442, 13.035], [9.806, 6.019, 10.46], [5.011, 2.874, 6.063], [5.503, 6.865, 5.763], [4.252, 7.87, 5.771], [5.203, 7.761, 11.149], [0.414, 4.589, 12.294], [0.953, 0.444, 10.035], [9.069, 6.907, 8.077], [4.816, 9.271, 5.055], [7.732, 7.444, 10.437], [3.448, 5.993, 11.18], [6.954, 3.584, 11.389], [2.5, 8.381, 8.119], [2.096, 2.129, 6.454], [8.59, 2.023, 6.256], [3.562, 7.632, 11.087], [5.71, 4.23, 5.482], [5.738, 3.947, 8.746], [10.169, 6.089, 16.146], [8.8, 5.294, 15.799], [7.432, 0.711, 11.03], [0.926, 5.029, 15.908], [1.685, 7.072, 7.583], [0.053, 6.23, 5.845], [9.991, 10.393, 5.972], [1.025, 9.971, 6.197], [5.563, 4.322, 11.948], [6.66, 10.376, 8.434], [6.28, 5.552, 6.269], [3.852, 8.416, 7.238], [5.303, 1.534, 5.181], [3.381, 3.003, 6.029], [5.571, 2.79, 7.608], [1.128, 8.597, 5.369], [0.995, 2.081, 12.683], [5.718, 0.02, 5.629], [2.946, 6.941, 5.278], [3.061, 3.868, 17.934], [4.934, 10.027, 16.381], [6.409, 9.206, 22.125], [9.26, 8.919, 17.702], [10.224, 6.225, 17.809], [6.406, 3.96, 22.126], [1.668, 2.27, 19.692], [8.159, 3.633, 23.937], [8.159, 8.885, 23.938], [4.657, 5.074, 22.42], [0.929, 10.444, 20.314], [1.379, 5.185, 20.244], [10.07, 2.059, 19.775], [9.908, 9.208, 22.122], [1.165, 1.191, 23.885], [8.157, 10.322, 22.412], [3.177, 3.646, 19.918], [2.971, 0.482, 19.646], [8.17, 10.344, 16.938], [9.911, 1.233, 21.931], [4.659, 1.191, 23.884], [2.905, 3.961, 22.127], [6.425, 0.496, 17.895], [8.091, 10.355, 20.331], [4.659, 10.321, 22.413], [7.896, 2.447, 19.603], [1.156, 3.631, 23.945], [3.546, 0.779, 17.685], [9.314, 0.48, 15.521], [6.408, 6.484, 21.935], [2.907, 7.737, 23.517], [8.166, 5.204, 20.328], [2.907, 2.484, 23.512], [4.598, 5.578, 17.492], [9.908, 2.487, 23.513], [2.726, 9.136, 18.909], [9.712, 9.298, 19.607], [1.154, 8.884, 23.939], [1.158, 5.072, 22.42], [9.997, 6.102, 19.768], [4.92, 4.026, 16.168], [2.91, 1.238, 21.925], [4.572, 2.274, 19.747], [2.814, 7.344, 19.681], [4.654, 3.631, 23.941], [6.374, 1.162, 19.786], [3.678, 2.417, 16.433], [9.911, 3.956, 22.126], [8.151, 1.194, 23.882], [0.656, 7.782, 19.868], [1.164, 6.444, 23.889], [1.157, 10.324, 22.412], [8.398, 7.646, 19.804], [2.912, 6.487, 21.933], [2.906, 9.212, 22.13], [9.908, 6.483, 21.935], [8.16, 6.443, 23.89], [10.032, 3.84, 18.802], [6.62, 6.671, 19.834], [6.406, 1.234, 21.926], [4.659, 8.881, 23.938], [6.409, 7.735, 23.517], [3.371, 9.262, 15.465], [6.537, 5.409, 18.251], [9.908, 7.74, 23.514], [4.513, 5.109, 20.31], [4.894, 7.414, 19.192], [6.406, 2.486, 23.51], [8.16, 5.073, 22.417], [4.658, 6.441, 23.894], [4.847, 1.152, 15.354], [4.75, 10.33, 20.359], [6.786, 9.384, 15.822], [0.084, 7.505, 15.456], [2.582, 6.872, 14.58], [8.012, 4.124, 18.653], [10.277, 2.885, 14.825], [9.773, 0.745, 18.389], [4.821, 6.693, 15.976], [2.688, 6.355, 18.022], [2.069, 2.002, 15.49], [1.175, 9.831, 16.704], [8.963, 8.815, 13.819], [6.653, 5.438, 14.645], [2.724, 0.276, 13.216], [2.972, 8.3, 12.383], [0.304, 9.642, 12.296], [1.275, 4.808, 17.84]]}, "structure_after_r2SCAN": {"cell_angstrom": [10.5, 10.5, 29.0], "elements": "O Si O Si O O O O O O Si O Si O O O O Si O Si O O O Si O O Si O O O O Si Si Si O O Si O Si O O O O O O O Si Si Si O Si O Si Si O Si O O O O Si O Si Si O O O O O O Si O O Hf O O O O O O O Hf O O Hf O O Hf Hf Hf Hf O O O O O Hf O O O O O Hf O Hf Hf Hf O Hf O Hf Hf O O O Hf O Hf Hf O O O O Hf O O O O O O Hf O O Hf O O Hf O O Hf Hf O O O O O Ba Mg Ba O O O O Ba Ba Ba Ba O O Mg", "tags": "1000110001011011010110111001100111110001110011100010011110000100000001001121121222111222111222112121122121211221121121122122122221122211211222111111111111111111", "positions_angstrom": [[1.134, 3.086, 10.153], [8.499, 0.38, 6.278], [6.005, 5.307, 7.87], [9.253, 5.872, 6.813], [7.011, 1.987, 11.888], [6.961, 3.69, 9.766], [2.183, 1.842, 8.059], [8.112, 10.235, 7.721], [0.698, 2.908, 6.138], [6.209, 8.99, 9.094], [9.8, 2.844, 6.986], [10.028, 8.669, 9.895], [0.978, 1.812, 9.167], [5.594, 0.103, 7.252], [2.995, 3.568, 11.916], [9.009, 0.453, 10.896], [1.512, 9.627, 7.727], [6.513, 8.446, 10.566], [10.091, 1.973, 8.322], [9.215, 7.279, 9.664], [4.39, 4.067, 9.638], [7.318, 10.379, 5.266], [6.708, 0.97, 9.602], [4.101, 4.487, 11.176], [6.835, 9.736, 11.574], [7.854, 5.862, 5.981], [1.434, 7.113, 5.964], [8.343, 4.189, 11.929], [2.935, 8.174, 9.672], [1.994, 0.681, 5.698], [9.397, 4.352, 7.352], [9.534, 5.377, 11.917], [10.379, 10.002, 10.826], [1.348, 3.305, 11.753], [9.006, 6.413, 12.968], [9.82, 5.982, 10.422], [5.011, 2.874, 6.063], [5.503, 6.865, 5.763], [4.252, 7.87, 5.771], [5.231, 7.686, 11.097], [0.452, 4.596, 12.272], [0.958, 0.443, 10.028], [9.069, 6.907, 8.077], [4.816, 9.271, 5.055], [7.774, 7.47, 10.427], [3.458, 5.96, 11.235], [6.984, 3.55, 11.375], [2.5, 8.381, 8.119], [2.096, 2.129, 6.454], [8.59, 2.023, 6.256], [3.587, 7.597, 11.076], [5.71, 4.23, 5.482], [5.738, 3.947, 8.746], [10.187, 5.941, 16.052], [8.833, 5.152, 15.642], [7.435, 0.674, 11.023], [0.947, 4.888, 15.808], [1.685, 7.072, 7.583], [0.053, 6.23, 5.845], [9.991, 10.393, 5.972], [1.025, 9.971, 6.197], [5.589, 4.278, 11.939], [6.66, 10.376, 8.434], [6.28, 5.552, 6.269], [3.852, 8.416, 7.238], [5.303, 1.534, 5.181], [3.381, 3.003, 6.029], [5.571, 2.79, 7.608], [1.128, 8.597, 5.369], [0.98, 2.065, 12.642], [5.718, 0.02, 5.629], [2.946, 6.941, 5.278], [3.031, 3.652, 17.85], [4.899, 9.87, 16.291], [6.369, 8.939, 22.035], [9.214, 8.708, 17.594], [10.189, 6.004, 17.719], [6.367, 3.692, 22.036], [1.626, 2.034, 19.599], [8.12, 3.366, 23.847], [8.119, 8.617, 23.848], [4.617, 4.806, 22.33], [0.889, 10.199, 20.221], [1.336, 4.92, 20.149], [10.026, 1.81, 19.703], [9.868, 8.94, 22.032], [1.126, 0.924, 23.795], [8.118, 10.055, 22.322], [3.13, 3.418, 19.83], [2.937, 0.257, 19.552], [8.124, 10.156, 16.877], [9.871, 0.965, 21.841], [4.62, 0.924, 23.794], [2.865, 3.693, 22.037], [6.369, 0.286, 17.81], [8.056, 10.106, 20.238], [4.619, 10.054, 22.323], [7.846, 2.191, 19.541], [1.116, 3.364, 23.855], [3.52, 0.602, 17.581], [9.247, 0.353, 15.471], [6.368, 6.216, 21.845], [2.868, 7.47, 23.426], [8.12, 4.946, 20.238], [2.868, 2.217, 23.422], [4.555, 5.396, 17.41], [9.868, 2.219, 23.423], [2.692, 8.923, 18.786], [9.671, 9.041, 19.509], [1.114, 8.617, 23.849], [1.118, 4.804, 22.329], [9.957, 5.842, 19.677], [4.827, 3.91, 16.022], [2.871, 0.97, 21.835], [4.517, 2.021, 19.681], [2.758, 7.148, 19.604], [4.614, 3.364, 23.85], [6.32, 0.916, 19.716], [3.638, 2.256, 16.33], [9.871, 3.689, 22.036], [8.111, 0.927, 23.792], [0.617, 7.53, 19.787], [1.124, 6.176, 23.799], [1.117, 10.056, 22.322], [8.364, 7.39, 19.713], [2.873, 6.22, 21.842], [2.867, 8.944, 22.04], [9.868, 6.216, 21.845], [8.12, 6.176, 23.8], [9.978, 3.594, 18.709], [6.582, 6.419, 19.752], [6.366, 0.966, 21.836], [4.619, 8.613, 23.848], [6.369, 7.468, 23.427], [3.332, 9.136, 15.364], [6.502, 5.18, 18.143], [9.868, 7.472, 23.424], [4.506, 4.833, 20.226], [4.851, 7.172, 19.174], [6.366, 2.218, 23.42], [8.12, 4.806, 22.327], [4.618, 6.173, 23.804], [4.83, 1.001, 15.263], [4.707, 10.076, 20.266], [6.758, 9.206, 15.724], [0.1, 7.371, 15.389], [2.575, 6.771, 14.496], [7.954, 3.861, 18.596], [10.213, 2.763, 14.757], [9.73, 0.518, 18.31], [4.811, 6.613, 15.98], [2.655, 6.141, 17.965], [2.017, 1.825, 15.42], [1.141, 9.724, 16.61], [8.945, 8.761, 13.773], [6.652, 5.465, 14.624], [2.751, 0.249, 13.198], [3.015, 8.295, 12.358], [0.327, 9.622, 12.289], [1.244, 4.592, 17.745]]}, "run_times": ["melt and quench of 2 cells with the learned potential PET-MAD, 64 runs (160 atoms): 1,938 to 5,224 s each on 4 vCPUs (AMD EPYC, Intel Xeon).", "r²SCAN relaxation, 127 runs (160 atoms): 118 to 1,087 s each on 16 vCPUs (AMD EPYC, Intel Xeon).", "HSE06 single point, 4 runs (160 atoms): 480 to 941 s each on 16 vCPUs (AMD EPYC, Intel Xeon)."]}